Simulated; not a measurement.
{"formula": "GaAl(PO4)2", "space_group": "C2", "property": "piezoelectric response", "method": {"name": "r²SCAN, from the Berry phases and stresses of strained cells, the Born charges and the vibrations at Γ, at 0 K", "program": "dft", "known_error": "In our tests of r²SCAN on three crystals like wurtzite, d₃₃ was 2 to 20% from the measured one, and a soft crystal's coefficients, or those whose electrons' and atoms' parts largely cancel, can be much further off."}, "notes": ["The coefficients are the independent ones of one domain, in Voigt's notation, with x along a and y in the plane of a and b. e is for a held strain, and d for a free crystal. Both change sign in the inverted crystal.", "The remaining notes are on the crystal's structure and ground state.", "The gap in r²SCAN is typically 20 to 30% too narrow, by our tests."], "values": {"largest_longitudinal_e_C_per_m2": 0.27, "largest_longitudinal_d_pC_per_N": 3.7, "largest_shear_d_pC_per_N": 6.8, "size_of_hydrostatic_d_pC_per_N": 0.8, "largest_longitudinal_g_mV_m_per_N": 92.3, "largest_thickness_coupling_k2_percent": 3.9, "largest_shear_thickness_coupling_k2_percent": 4.6, "largest_clamped_film_e31f_C_per_m2": 0.31, "largest_harvesting_figure_GPa": 2.4, "e_C_per_m2": {"e14": -0.28, "e16": -0.04, "e21": -0.06, "e22": -0.07, "e23": 0.07, "e25": -0.29, "e34": 0.03, "e36": -0.09}, "d_pC_per_N": {"d14": -5.9, "d16": -1.7, "d21": -1.2, "d22": -1.4, "d23": 1.8, "d25": -6.2, "d34": 0.6, "d36": -4.2}, "elastic_constants_GPa": {"C11": 40.6, "C12": 9.5, "C13": 1.3, "C22": 38.5, "C23": 0.8, "C33": 37.3, "C44": 47.8, "C55": 46.6, "C66": 20.9, "C15": 0.2, "C25": 1.3, "C35": -1.1, "C46": -0.1}}, "structure": {"cell": {"a": 7.044, "b": 7.028, "c": 6.911, "beta": 90.53}, "sites": [["Ga", "2a", 0, 0, 0], ["Al", "2b", 0, 0.6208, 0.5], ["P", "4c", 0.1871, 0.3086, 0.7498], ["O", "4c", 0.0551, 0.1387, 0.7855], ["O", "4c", 0.0682, 0.4833, 0.6981], ["O", "4c", 0.1836, 0.7655, 0.421], ["O", "4c", 0.1991, 0.8452, 0.0634]], "relaxed_in": "r²SCAN", "starting_structure": "a calculated one from the Materials Project"}, "ground_state": {"method": "r²SCAN", "program": "dft", "energy_above_hull_meV_per_atom": 8, "magnetic_order": "none"}, "notes_on_the_results": {"notes": ["The longitudinal e is largest in size along (x, y, z) = (0.61, 0.61, 0.50), at −0.27 C/m². Of that, +0.04 comes from the electrons with the atoms held, and −0.31 from the atoms' shifts, to which the vibration at 338 cm⁻¹ (78% O and 14% Ga, by kinetic energy) gives −0.24.", "A plate's most nearly longitudinal thickness vibration has a coupling k² of up to 3.9%, with the plate's normal along (x, y, z) = (0.69, 0.71, 0.11). Along it, the static permittivity with the cell held is 4.4, and the stiffness against stretching is 47 GPa. A shear thickness vibration's k² is up to 4.6%, with the normal along (x, y, z) = (0.71, 0.71, 0.00). Its motion is along (x, y, z) = (0.17, 0.18, 0.97), with an e of 0.30 C/m² in size and a stiffness at zero field of 47.3 GPa. The static permittivity along that normal is 4.4.", "In a film that its substrate holds in the plane, the transverse coefficient e₃₁,f, which is the charge on its faces for a stretch in the plane, is up to 0.31 C/m² in size, with the film's normal along b. With that normal, e₃₁,f is +0.31 C/m² for a stretch along (x, y, z) = (−0.63, 0.00, 0.77), against −0.28 for one across that. Of the +0.31, −0.01 comes from the electrons with the atoms held, and +0.32 from the atoms' shifts, to which the vibration at 420 cm⁻¹ (60% O and 34% Al, by kinetic energy) gives +0.57. The harvesting figure e₃₁,f²/ε is up to 2.4 GPa, with the normal along b, where the film's relative permittivity is 4.4.", "In size, the largest longitudinal d is 3.7 pC/N, along (x, y, z) = (0.63, 0.63, 0.46). The largest voltage coefficient g of a plate with electrodes on its faces, which is d over the free crystal's permittivity, both along its normal, is 92.3 mV m/N, along (x, y, z) = (0.62, 0.62, 0.47). The largest shear coefficient of any cut is 6.8 pC/N in size, with the field along b, and the shear in the plane normal to the field. The hydrostatic coefficient, which is the polarisation that an equal pressure on all sides gives, is 0.8 pC/N in size. For a field along the polar axis, in whichever sense gives the larger result, the least of the three principal strain coefficients is −3.1 pC/N."]}, "run_times": {"this_property": ["r²SCAN DFPT Γ-point phonons, permittivity and Born charges with their ground state (12 atoms, 64 k-points, further k-points of its own for the field's response): 15 s on 16 vCPUs (AMD EPYC).", "r²SCAN single point with Berry-phase polarisation, 9 runs (12 atoms, 100 k-points): 14 to 33 s each on 4 vCPUs (Intel Xeon), summing to 3.4 min.", "Together these used 17 vCPU-minutes."]}}